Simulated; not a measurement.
{"formula": "Er2BiO2", "space_group": "I4/mmm", "property": "optical response and colour of a metal", "method": {"name": "r²SCAN", "program": "our DFT code", "known_error": "In our tests on 21 metals, its reflectance near 633 nm missed the measured one by 4 percentage points in the median, but by 19 to 28 in copper, TiN and AuAl₂, and in an earlier test by 38 in VN."}, "notes": ["The spectrum is that of independent particles, without local fields or spin–orbit coupling. The free electrons' damping isn't calculated, but taken as 0.1 eV. The transitions between bands are smeared by 0.1 eV, and their lifetimes, which would smooth peaks and dips, are left out.", "The 4f electrons of Er are held in the core, so every transition from or to them is missing.", "The lowest plasmon is taken as the first energy at which ε₁ rises through zero with an ε₂ under 2, or under 5 if that zero is sharp. The strongest peak of energy loss can lie far higher.", "The remaining notes are on the crystal's structure and ground state.", "Er is calculated as trivalent, with its 4f electrons held in the core, so their moment and levels are left out. Its PAW file is pslibrary's, regenerated with an added f projector that was set by agreement with VASP.", "The ground state's values with spin–orbit coupling are our DFT code's without it, plus the changes that VASP finds in r²SCAN, since our DFT code can't add it with our PAW files that hold 4f electrons in the core."], "structure": {"cell": {"a": 3.821, "c": 13.333}, "sites": [["Er", "4e", 0, 0, 0.3311], ["Bi", "2a", 0, 0, 0], ["O", "4d", 0, 0.5, 0.25]], "relaxed_in": "r²SCAN", "starting_structure": "a calculated one from the Materials Project"}, "values": {"unscreened_plasma_energy_of_free_electrons_eV": 4.91, "least_unscreened_plasma_energy_over_polarisations_eV": 0.28, "polarisation_of_plasmon_and_onset": "across c", "lowest_plasmon_eV": 2.37, "interband_onset_eV": null, "width_of_clear_window_above_plasmon_eV": 0.45, "reflectance_percent": {"450 nm": 15, "550 nm": 51, "633 nm": 66, "650 nm": 67}, "permittivity_at_633_nm": {"ε1": -0.07, "ε2": 0.49}, "dip_in_reflectance": {"wavelength_nm": 500, "reflectance_percent": 9}, "interband_ε2": {"0.5 eV": 14, "0.75 eV": 2.8, "1 eV": 1.1, "1.25 eV": 0.5, "1.5 eV": 0.26, "2 eV": 0.16, "3 eV": 1.3, "5 eV": 9.2}, "plasmonic_quality_−ε1/ε2_at_633_nm": 0.15, "colour_CIELAB": {"L*": 73, "a*": 16, "b*": 49, "C*": 52}, "sunlight_absorbed_by_an_opaque_piece_percent": 45, "daylight_through_a_10_nm_film_percent": 82, "width_of_hyperbolic_range_eV": 2.02, "absorption_of_a_small_sphere_in_water_um2_per_um3": {"400 to 700 nm": 29, "700 to 1350 nm": 2.3}, "mean_interband_ε2_from_800_to_2500_nm": 2.3}, "ground_state": {"method": "r²SCAN", "program": "our DFT code", "energy_above_hull_meV_per_atom": 0, "magnetic_order_without_4f_moments": "none"}, "notes_on_the_results": {"notes": ["A reflectance is a flat surface's at normal incidence, and the colour is that of its mirror reflection in daylight. They and ε are means over polarisations. The film is free-standing, and the sunlight is AM1.5G. The sphere is far smaller than the wavelength, and a value for a range is a mean over photon energy. The dip is the lowest clear local minimum from 390 to 750 nm, and its place is only rough.", "The crystal is so anisotropic that the film is calculated from the whole tensor of ε, and not from its mean. The film's value is the daylight that passes through flat grains which are much wider than the wavelength, averaged over all their orientations, for unpolarised light that falls face on. A single crystal 10 nm thick would pass 70 to 93%, depending on its orientation. A film whose grains are far smaller than its thickness would pass 79%, by Bruggeman's effective medium. We haven't tested either model of the grains against a measured film, and grains of a size between them can give a value outside both.", "The free electrons' plasma energy is 4.91 eV (6.0 across c and 0.3 along c). The plasmon is given for light polarised across c, where the crystal conducts best. With the transitions between bands, the lowest plasmon lies at 2.37 eV, where that polarisation's ε₁ rises through zero and ε₂, with the free electrons' part, is 0.42. By axis, the lowest plasmons are: 2.37 eV across c and none under 8 eV along c.", "Up to 8 eV, the mean ε₂ of the transitions between bands has local peaks of 24 at 0.4 eV and 13 at 4.7 eV. For light polarised across c, the ε₂ of the transitions between bands is already over 1 at 0.3 eV, the lowest energy that is looked at, so no onset is given. But it falls under 1 higher up. Counting only energies below 5 eV, it stays there longest from 1.16 eV, and that stretch ends at 2.82 eV. It stays under 1 from the plasmon up to 2.82 eV, which is a clear window of 0.45 eV.", "At 633 nm, by axis, ε is −4.0 + 0.68i across c and 7.8 + 0.10i along c. Depending on the polarisation, it reflects 87% across c and 22% along c, a contrast of 65 points.", "Between 0.5 and 5 eV, a small sphere of it in water absorbs with its most prominent peak at 2.00 eV, where its cross-section for each volume is 222 μm² per μm³ and ε is −3.5 + 0.64i for the polarisation that absorbs most. The sphere's plasmon needs ε₁ near −3.5 and a small ε₂.", "From 0.3 eV, the lowest energy that is looked at, to 2.32 eV the crystal is hyperbolic: ε₁ is negative for one polarisation and positive for another, and in both larger in size than ε₂. The loss matters least at 1.52 eV, where ε is −11 + 1.4i across c and 7.4 + 0.01i along c. Its upper end is set by the negative ε₁, and just beyond it ε is −0.37 + 0.44i across c."]}, "run_times": {"this_property": ["Our DFT code, r²SCAN single point with independent-particle optics (5 atoms, 800 k-points, 39 empty bands): 4.3 min on 4 vCPUs (AMD EPYC)."]}}